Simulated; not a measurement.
{"formula": "Pb2V2O5(SeO3)2", "space_group": "P-1", "property": "relaxed structure and ground state", "method": {"name": "PBE", "program": "VASP 6.6.1", "in_general": "The crystal is relaxed with density functional theory in VASP, a plane-wave PAW code, using PBE, a GGA functional, with spin. DFT starts from a learned potential's guess (PET-MAD or PET-OMat) where that lies near the starting structure, and from the starting structure too where the guess goes far. A few collinear magnetic orders are tried wherever a moment survives, and the relaxation keeps the starting symmetry unless such an order lowers it. All this is at 0 K, for perfectly ordered crystals, without zero-point energy, spin–orbit coupling, a Hubbard U or long-range dispersion forces. VASP gives the energies, forces and stresses, and our own optimiser moves the atoms and the cell, with the stress corrected for the finite cutoff.", "caveats": ["Spin–orbit coupling, which is left out, may narrow this gap. In our tests on 186 insulators with lead, pooled over methods from PBE and r²SCAN to hybrids and G₀W₀, it took 0.3 eV off the gap in the median, and up to 1.4."]}, "values": {"volume_Å3_per_atom": 14.89, "density_g_per_cm3": 5.58, "formation_energy_eV_per_atom": -1.558, "band_gap_eV": 2.47, "least_direct_gap_eV": 2.52, "magnetic_order": "none"}, "structure": {"cell": {"a": 6.973, "b": 7.3, "c": 10.093, "alpha": 97.39, "beta": 93.14, "gamma": 95.36}, "sites": [["Pb", "2i", 0.1264, 0.4526, 0.2476], ["Pb", "2i", 0.1813, 0.1462, 0.887], ["V", "2i", 0.3281, 0.9447, 0.2517], ["V", "2i", 0.3388, 0.8381, 0.5508], ["Se", "2i", 0.3327, 0.6633, 0.9564], ["Se", "2i", 0.3455, 0.4048, 0.5993], ["O", "2i", 0.1197, 0.7549, 0.9249], ["O", "2i", 0.1201, 0.736, 0.5369], ["O", "2i", 0.1293, 0.7869, 0.2278], ["O", "2i", 0.2351, 0.4, 0.746], ["O", "2i", 0.2567, 0.1241, 0.1858], ["O", "2i", 0.262, 0.4712, 0.0358], ["O", "2i", 0.3297, 0.0182, 0.435], ["O", "2i", 0.3702, 0.9767, 0.7051], ["O", "2i", 0.4415, 0.6967, 0.3713], ["O", "2i", 0.4471, 0.8205, 0.0939], ["O", "2i", 0.4619, 0.6333, 0.6235]], "relaxed_in": "PBE", "starting_structure": "a measured one from the Crystallography Open Database", "before_relaxation": {"space_group": "P-1", "cell": {"a": 6.832, "b": 7.181, "c": 9.857, "alpha": 96.03, "beta": 93.66, "gamma": 95.45}, "sites": [["Pb", "2i", 0.1366, 0.4492, 0.2531], ["Pb", "2i", 0.1778, 0.1435, 0.8967], ["V", "2i", 0.3343, 0.9421, 0.2479], ["V", "2i", 0.3427, 0.8411, 0.5517], ["Se", "2i", 0.3335, 0.6621, 0.953], ["Se", "2i", 0.3416, 0.403, 0.6021], ["O", "2i", 0.1173, 0.7511, 0.9223], ["O", "2i", 0.1202, 0.7345, 0.5298], ["O", "2i", 0.1332, 0.785, 0.2276], ["O", "2i", 0.2287, 0.3922, 0.7468], ["O", "2i", 0.2608, 0.1207, 0.175], ["O", "2i", 0.2685, 0.4733, 0.0389], ["O", "2i", 0.3345, 0.0283, 0.4327], ["O", "2i", 0.3615, 0.972, 0.7088], ["O", "2i", 0.4472, 0.7025, 0.3676], ["O", "2i", 0.451, 0.8193, 0.0872], ["O", "2i", 0.4632, 0.6279, 0.6275]]}}, "measured": ["Measured at an unlisted temperature: a = 6.832 Å, b = 7.181 Å, c = 9.857 Å, α = 96.03°, β = 93.66° and γ = 95.45° (Li et al., Inorganic Chemistry, 2010; COD 4315913). The relaxed volume is 6.0% larger. In the measured cell, the relaxed fractional coordinates put every atom within 0.12 Å of its measured place."], "notes_on_the_results": {"notes": ["Relaxed Pb₂V₂O₅(SeO₃)₂: space group P-1, 34 atoms in the primitive cell, 14.89 Å³ per atom, 5.58 g/cm³", "Neighbours: Pb1 has 6 O at 2.40 to 2.83 Å [2 more O at 3.21 to 3.24 Å]. Pb2 has 8 O at 2.49 to 3.06 Å [1 more O at 3.47 Å]. V1 and V2 have 6 O (5 at 1.62 to 2.16 and 1 at 2.44 to 2.47 Å) [VO₆ octahedron, uneven bonds, angles 71 to 108°]. Se1 and Se2 have 3 O at 1.71 to 1.78 Å [SeO₃ trigonal pyramid]. O1 has 1 Se at 1.72 Å and 3 Pb (1 at 2.60, 1 at 2.93 and 1 at 2.98 Å). O2 has 1 V at 1.62 Å. O3 has 1 V at 1.70 Å and 2 Pb at 2.47 and 2.52 Å. O4 has 1 Se at 1.71 Å and 2 Pb at 2.49 and 2.83 Å. O5 has 1 V at 1.65 Å and 1 Pb at 2.66 Å (V–O–Pb 143°). O6 has 1 Se at 1.75 Å and 2 Pb at 2.40 and 2.63 Å. O7 has 3 V (1 at 1.86, 1 at 1.87 and 1 at 2.44 Å, the nearest two 119° apart). O8 has 2 V at 1.74 and 2.13 Å (108° apart) and 1 Pb at 2.57 Å. O9 has 1 Se at 1.75 Å, 2 V at 2.16 and 2.47 Å and 1 Pb at 2.82 Å. O10 has 1 Se at 1.78 Å, 1 V at 1.99 Å (Se–O–V 128°) and 1 Pb at 2.57 Å. O11 has 1 Se at 1.77 Å and 1 V at 1.99 Å (Se–O–V 121°). The shortest V–V distance is 3.14 Å and Pb–V 3.71 Å.", "Formation energy: −1.558 eV per atom, from fcc Pb (space group Fm-3m), bcc V (space group Im-3m), trigonal Se (space group P3_121) and O₂ molecules.", "Magnetism: no moments survive from a start with parallel spins.", "Band gap (PBE): 2.47 eV, indirect, from a point near k = (0.3, 0.1, −0.45) to a point near k = (−0.51, 0.4, 0.35). The least direct gap is 2.52 eV, at a point near k = (0.42, 0.34, 0.36). Spin–orbit coupling, which is left out, may narrow this gap. In our tests on 186 insulators with lead, pooled over methods from PBE and r²SCAN to hybrids and G₀W₀, it took 0.3 eV off the gap in the median, and up to 1.4. Here k is in the reciprocal axes of the conventional cell."]}, "run_times": {"this_calculation": ["The learned potential PET-OMat, first guess at the structure, which DFT may not use (34 atoms): 12 s on 4 vCPUs (AMD EPYC).", "VASP, PBE single point (34 atoms, 12 k-points, spin-polarised, light settings): 4.3 min on 32 vCPUs (AMD EPYC).", "The learned potential PET-OMat, finite-difference Hessian to precondition DFT's relaxation, 3 runs (34 atoms): 17 to 19 s each on 4 vCPUs (AMD EPYC), summing to 54 s.", "VASP, PBE relaxation, 3 runs (34 atoms): from 7.1 min (12 k-points, 3 steps) to 13 min (48 k-points, 3 steps) on 32 vCPUs, summing to 29 min.", "VASP, PBE single point with band energies (34 atoms, 24 k-points, bands at 248 k-points): 34 min on 32 vCPUs (Intel Xeon).", "Together these used 36 vCPU-hours."]}}